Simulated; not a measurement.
{"formula": "InGeS3", "space_group": "P-31m", "property": "point defect", "of": {"defect": "Ge vacancy"}, "method": {"name": "r²SCAN+rVV10 supercell at one k-point, searched from several starting structures in PBEsol, corrected for its size, and set against HSE06's band edges", "program": "VASP 6.6.1, with our DFT code for the band edges and the permittivity, and pydefect 0.10.1 for the correction"}, "notes": ["Charges from +2 to −2 were calculated, in a supercell of 60 atoms whose images lie 10.9 Å apart. There, at one mean-value k-point, away from Γ, VASP relaxed 16 defect structures with PBEsol, and then, with r²SCAN+rVV10, the best at each charge that the defect held. A relaxation stops, often at its first step in the second functional, once it is predicted to gain under 4 meV more in the first or 8 meV in the second, and that gain is counted. One that runs out of steps may have up to 50 meV left. The size correction (after Kumagai and Oba) uses a static permittivity of 5.4 to 15.0 by axis.", "Two or more of the vacancy's holes can bond the anions around it in many ways, and the search began from few of those. In our tests on cations' vacancies a wider one lowered some states by over 1 eV, and changed the stable charges of 25 of 38, mostly by adding a positive one low in the gap. So at the charges that hold that many holes the energy may be too high, and a stable charge or a level may be missing or wrong.", "The remaining notes are on the crystal's structure and ground state.", "The gap in r²SCAN+rVV10 is typically 20 to 30% too narrow, by our tests."], "caution": "Some of these results are doubtful; see the notes after them.", "structure": {"cell": {"a": 6.298, "c": 6.549}, "sites": [["In", "2c", "1/3", "2/3", 0], ["Ge", "2e", 0, 0, 0.1782], ["S", "6k", 0.3433, 0, 0.2581]], "relaxed_in": "r²SCAN+rVV10", "starting_structure": "a calculated one from the Alexandria database"}, "values": {"host_band_gap_eV": 1.91, "stable_charges": [2, 1, 0, -2], "further_charges_may_be_stable": true, "transition_levels": [{"charges": "+2/+1", "above_valence_band_eV": 0.52, "below_conduction_band_eV": 1.39}, {"charges": "+1/0", "above_valence_band_eV": 0.78, "below_conduction_band_eV": 1.13}, {"charges": "0/-2", "above_valence_band_eV": 1.19, "below_conduction_band_eV": 0.72}], "formation_energy_with_fermi_level_at_valence_band_top_eV": {"+2": 0.73, "+1": 1.25, "0": 2.03, "-2": 4.4}, "formation_energy_with_fermi_level_in_mid_gap_eV": 2.03, "growth_for_these_energies": {"favours_the_defect": "most", "chemical_potentials_from_elements_at_0_K_eV": {"Ge": -0.05}, "in_equilibrium_with": ["solid GeS₂ from the Materials Project", "solid In₂S₃ from the Materials Project"]}, "opposite_growth": {"chemical_potentials_from_elements_at_0_K_eV": {"Ge": 0.0}, "in_equilibrium_with": ["elemental Ge"], "adds_to_formation_energy_eV": 0.05}, "unpaired_electrons": {"+2": 0, "+1": 1, "0": 0, "-2": 0}, "capture_of_a_carrier": {"charge_before": 1, "captures": "electron", "zero_phonon_line_eV": 1.13, "relaxation_energy_eV": 0.7, "mean_phonon_energy_meV": 27, "huang_rhys_factor": null, "classical_barrier_to_nonradiative_capture_eV": 0.07, "emission_peak_if_radiative_eV": null, "emission_width_at_300_K_eV": null}}, "ground_state": {"method": "r²SCAN+rVV10", "program": "our DFT code", "energy_above_hull_meV_per_atom": 6, "magnetic_order": "none"}, "notes_on_the_results": {"notes": ["Aligned by the mean electrostatic potential, HSE06's valence-band top lies 0.31 eV below r²SCAN+rVV10's, and its conduction-band bottom 0.15 eV above r²SCAN+rVV10's, whose gap is 1.45 eV with the supercell's settings. Unless it is said below, a deep level stays put while those edges move, so its depth changes by that edge's shift.", "The level (0/−2) is where those two charges cross, but the charge −1 may be stable between them, since its hole might trap itself in so polar a crystal, and no distortion that would trap it was calculated. The charge of 0 may not be stable at all, since the state at a charge of −1 may lie lower.", "At a charge of 0, one S atom nearby moves 1.9 Å towards the site, and then has 1 S at 2.03 Å and 1 Ge at 2.30 Å, and 4 atoms have between them formed 1 S–S bond of 2.03 Å and 2 Ge–S bonds of 2.30 to 2.44 Å. At a charge of +1, with one unpaired electron and 77% of the atoms' spin on two S, one S atom nearby moves 2.2 Å, into the empty site, and then has 1 S at 2.06 Å and 1 Ge at 2.28 Å. At a charge of +2, one S atom nearby moves 2.1 Å, into the empty site, and then has 2 S at 2.04 to 2.07 Å and 1 Ge at 2.36 Å. At a charge of −2, one Ge atom nearby moves 1.2 Å, to lie between two empty sites, and then has 6 S at 2.42 to 2.47 Å.", "At a charge of +1 the defect can capture an electron from the conduction-band bottom, which frees 1.13 eV. The atoms then move, by 9.0 amu^½ Å in mass-weighted distance, and give 0.70 eV to phonons, so the emission peaks at 0.43 eV. Of that relaxation, 0.14 eV is the correction for the cell's size, mostly for the ions' polarisation beyond it. The motion and its forces are only those within the cell. By the forces that set off that motion, the phonons' mean energy is 27 meV, and so the Huang–Rhys factor is 26. That makes the band 0.33 eV wide at half its height in the cold, and 0.47 eV at 300 K. The two states' parabolas cross 0.07 eV up, which is the classical barrier to capture without light. Any error in HSE06's gap passes into these energies. Stiff modes rule the phonons' mean energy, and far softer ones the atoms' motion, so that Huang–Rhys factor can't be trusted. By these energies so much of what the capture frees goes to phonons that it would hardly give light, so its peak and width are only for information. In our tests in GaN, this method's emission peaks were 0.15 to 0.9 eV too low.", "These further numbers aren't settled. A state at a charge of −1 isn't counted, since a carrier might trap itself more deeply. If it is counted, then by r²SCAN+rVV10's own states, at +2, +1, 0, −1 and −2, the metastable (−1/−2) lies 0.23 eV above the valence-band top.", "At a charge of +2 it has in effect become S on Ge's site beside a vacancy of S. No barrier to that change was calculated, so a plain vacancy may persist, with other levels. Only the nearest neighbours are listed, so longer bonds may be left out.", "The remaining notes are on the crystal's structure and ground state.", "The crystal lies 6 meV per atom above another structure of this formula, one from our own calculations in space group R-3."], "on_the_method": {"known_error": "This sort of defect wasn't checked systematically, but donors' levels deeper than 0.1 eV were 0.4 eV from measured ones on average, and anion vacancies' 0.6 eV; formation energies were 0.5 eV off for Schottky and Frenkel pairs, nearly all in halides, and a like calculation of neutral oxygen vacancies was 0.8 eV off."}}, "run_times": {"this_property": ["Our DFT code, r²SCAN single point, 2 runs (10 atoms): 7 s (4×4×4 k-mesh) and 10 s (192 k-points) on 4 vCPUs (AMD EPYC).", "Our DFT code, r²SCAN single point with band energies, 2 runs (10 atoms, 4×4×4 k-mesh): 9 s (bands at 15 k-points) and 14 s (bands at 63 k-points) on 4 vCPUs (AMD EPYC).", "Our DFT code, HSE06 single point with band energies (10 atoms, 81 k-points, bands at 1 k-point): 60 s on 16 vCPUs (Intel Xeon).", "Our DFT code, r²SCAN single point with band energies (10 atoms, 96 k-points, bands at 4 k-points): 8 s on 4 vCPUs (Intel Xeon).", "Our DFT code, r²SCAN DFPT Γ-point phonons, permittivity and Born charges with their ground state (10 atoms, 81 k-points, further k-points of its own for the field's response): 93 s on 4 vCPUs (Intel Xeon 6975P-C).", "pydefect, finite-size charge corrections, 18 runs: 2 to 3 s each on 4 vCPUs, summing to 44 s.", "Its runs, timed or not, include those on the perfect crystal, and any on an element, but not those behind its hull of competing phases."]}}